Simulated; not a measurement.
{"formula": "CaZr(SO4)3", "space_group": "R3c", "property": "point defect", "of": {"defect": "interstitial H"}, "method": {"name": "r²SCAN supercell at one k-point, searched from several starting structures in PBEsol, corrected for its size, and set against HSE06's band edges", "program": "VASP 6.6.1, with our DFT code for the band edges and the permittivity, and pydefect 0.10.1 for the correction", "known_error": "Hydrogen's levels were 0.07 eV from measured ones on average in eight semiconductors, though in wide gaps it came out deep where a shallow state is also seen; formation energies were 0.5 eV off for Schottky and Frenkel pairs, nearly all in halides, and a like calculation of neutral oxygen vacancies was 0.8 eV off."}, "notes": ["Charges from +1 to −1 were calculated, in a supercell of 102 atoms whose images lie 9.4 Å apart. There, at one mean-value k-point, away from Γ, VASP relaxed eleven defect structures with PBEsol, and then, with r²SCAN, the best at each charge that the defect held. A relaxation stops, often at its first step in the second functional, once it is predicted to gain under 4 meV more in the first or 8 meV in the second, and that gain is counted. One that runs out of steps may have up to 50 meV left. The size correction (after Kumagai and Oba) uses a static permittivity of 7.2 to 7.4 by axis.", "Only its likeliest places were calculated, so a lower one may have been missed. Only the nearest neighbours are listed, so longer bonds may be left out. HSE06 often makes so wide a gap too narrow, by a few tenths of an eV or, in the widest, by over 2 eV, so levels may lie further from one edge or both than is given, and one just inside the true gap may be missed. The edges' error also passes into the formation energies of charged states, and of those with a shallow or localised carrier.", "The remaining notes are on the crystal's structure and ground state.", "The gap in r²SCAN is typically 20 to 30% too narrow, by our tests."], "caution": "Some of these results are doubtful; see the notes after them.", "structure": {"cell": {"a": 8.993, "c": 23.618}, "sites": [["Ca", "6a", 0, 0, -0.0044], ["Zr", "6a", 0, 0, 0.2075], ["S", "18b", 0.0682, 0.3731, 0.2728], ["O", "18b", 0.0283, 0.2073, 0.5582], ["O", "18b", 0.0747, 0.2132, 0.2585], ["O", "18b", 0.0958, 0.4373, 0.6237], ["O", "18b", 0.1906, 0.4527, 0.3218]], "relaxed_in": "r²SCAN", "starting_structure": "a calculated one from the Materials Project"}, "values": {"host_band_gap_eV": 5.9, "stable_charges": [1, -1], "transition_levels": [{"charges": "+1/-1", "above_valence_band_eV": 4.09, "below_conduction_band_eV": 1.82}], "formation_energy_with_fermi_level_at_valence_band_top_eV": {"+1": -2.19, "-1": 5.98}, "formation_energy_with_fermi_level_in_mid_gap_eV": 0.76, "growth_for_these_energies": {"favours_the_defect": "most", "chemical_potentials_from_elements_at_0_K_eV": {"H": -0.71}, "in_equilibrium_with": ["H₂ gas at 1000 K and 1 bar"]}}, "ground_state": {"method": "r²SCAN", "program": "our DFT code", "energy_above_hull_meV_per_atom": 2, "magnetic_order": "none"}, "notes_on_the_results": {"notes": ["Aligned by the mean electrostatic potential, HSE06's valence-band top lies 0.84 eV below r²SCAN's, and its conduction-band bottom 0.36 eV above r²SCAN's, whose gap is 4.70 eV with the supercell's settings. Unless it is said below, a deep level stays put while those edges move, so its depth changes by that edge's shift.", "The level (+1/−1) takes more than one electron at once (negative U), and there the charge 0 lies 0.19 eV higher with its electron self-trapped (and its self-interaction taken out).", "At a charge of +1, it has 1 O at 1.02 Å. At a charge of −1, it has 1 S at 1.35 Å, and one S atom has moved 1.6 Å towards it.", "The following capture's numbers are only for information, and aren't settled, since one of its two states is never stable. At a charge of 0 the defect can capture a hole from the valence-band top, which frees 4.28 eV. The atoms then move, by 2.7 amu^½ Å in mass-weighted distance, and give 1.14 eV to phonons, so the emission peaks at 3.13 eV. Of that relaxation, 0.38 eV is the correction for the cell's size, mostly for the ions' polarisation beyond it. The motion and its forces are only those within the cell. By the forces that set off that motion, the phonons' mean energy is 103 meV, and so the Huang–Rhys factor is 11. That makes the band 0.81 eV wide at half its height in the cold, and 0.82 eV at 300 K. The two states' parabolas cross 2.2 eV up, which is the classical barrier to capture without light. Any error in HSE06's gap passes into these energies. This capture is at the level (+1/0), 4.28 eV above the valence-band top and 1.63 eV below the conduction-band bottom. That isn't among the levels above, since the state at a charge of 0 misses being stable by 0.19 eV where it comes nearest. In that state the electron traps itself. 87% of its orbital is on one Zr. The Zr's 6 bonds to O, of 2.02 to 2.20 Å, lengthen by between 0.05 and 0.13 Å.", "With the Fermi level at the valence-band top, the formation energy is 2.08 eV at a charge of 0. By these runs that charge is never stable.", "H₂ is taken as no richer than at 1000 K and 1 bar, and all else is at 0 K. Steam and hydrogen's other gaseous compounds are counted only as solids at 0 K, so in a crystal that hydrogen reduces easily the true formation energy is higher. With the Fermi level less than 2.19 eV above the valence-band top its energy is below zero, so it would form until it had pushed the Fermi level back."]}, "run_times": {"this_property": ["Our DFT code, r²SCAN single point (34 atoms, 16 k-points): 9 s on 4 vCPUs (AMD EPYC).", "Our DFT code, HSE06 single point (34 atoms, 16 k-points): 2.1 min on 16 vCPUs (Intel Xeon).", "Our DFT code, r²SCAN single point with band energies (34 atoms, 50 k-points, bands at 4 k-points): 22 s on 16 vCPUs (Intel Xeon).", "Our DFT code, r²SCAN DFPT Γ-point phonons, permittivity and Born charges with their ground state (34 atoms, 16 k-points, further k-points of its own for the field's response): 83 s on 16 vCPUs (AMD EPYC).", "pydefect, finite-size charge corrections, 17 runs: 2 to 5 s each on 4 vCPUs (AMD EPYC), summing to 48 s.", "Its runs, timed or not, include those on the perfect crystal, and any on an element, but not those behind its hull of competing phases."]}}